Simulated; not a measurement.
{"formula": "GeSe", "space_group": "R-3m", "property": "Seebeck coefficient against doping and temperature", "of": {"carriers": "holes"}, "method": {"name": "Boltzmann equation at a constant relaxation time, on r²SCAN's bands with spin–orbit coupling and without rVV10", "program": "The DFT code and BoltzTraP2 26.3.1", "known_error": "In our tests on six undoped semimetals at 300 K, it had the wrong sign in four, and missed the measured coefficients by 9 to 177 μV/K. In later tests with the DFT code on ScAs and WSi₂, whose bands overlap by over 1 eV, it had the right signs, and missed their small coefficients by up to 7 μV/K. In our tests on 18 doped crystals with gaps under 1 eV in r²SCAN, it missed 76 measured coefficients by 24 μV/K in the median, and nine in ten by under 100."}, "notes": ["BoltzTraP2 interpolated the bands from 432 k-points that symmetry leaves distinct, and misses further points near the edges by about 1 meV.", "Each mass is that of one parabolic band with as many holes and the same conductivity or Seebeck coefficient. Those are of the holes alone, and count the undoped crystal's own among them.", "The values without an axis are for grains of all orientations side by side.", "While one sign of carrier conducts, the coefficient depends on how the relaxation time changes with energy, and not on its length. The second set of values has scattering in proportion to the density of states, which in doped crystals missed measurements by more, nearly always falling short, and sometimes had the wrong sign.", "Doping only moves the Fermi level in the static crystal's bands, which is crude at 10²¹ per cm³. Phonon drag and polarons are left out, and whether the crystal can be so doped or so heated isn't calculated."], "caution": "Some of these results are doubtful; see the notes after them.", "structure": {"cell": {"a": 3.757, "c": 23.292}, "sites": [["Ge", "6c", 0, 0, 0.1252], ["Se", "6c", 0, 0, 0.4012]], "relaxed_in": "r²SCAN+rVV10", "starting_structure": "a calculated one from the Alexandria database"}, "values": {"net_doping_per_cm3": [1e+18, 1e+19, 1e+20, 1e+21], "seebeck_coefficient_microvolt_per_K": {"300 K": [-83, 181, 88, null], "600 K": [-87, -34, 132, null], "900 K": [-75, -55, 94, null]}, "seebeck_coefficient_with_scattering_by_density_of_states_microvolt_per_K": {"300 K": [38, 195, 68, null], "600 K": [25, 63, 109, null], "900 K": [37, 49, 103, null]}, "seebeck_coefficient_by_axis_microvolt_per_K": {"a": {"300 K": [-142, 174, 98, null], "600 K": [-111, -56, 140, null], "900 K": [-88, -68, 96, null]}, "c": {"300 K": [42, 191, 68, null], "600 K": [-21, 25, 111, null], "900 K": [-32, -15, 88, null]}}, "conductivity_over_relaxation_time_1e18_per_ohm_m_s": {"300 K": [0.4, 0.64, 6.0, null], "600 K": [2.8, 2.8, 6.4, null], "900 K": [6.7, 6.6, 8.2, null]}, "conductivity_over_relaxation_time_by_axis_1e18_per_ohm_m_s": {"a": {"300 K": [0.41, 0.56, 6.1, null], "600 K": [3.1, 3.0, 6.8, null], "900 K": [7.7, 7.6, 9.2, null]}, "c": {"300 K": [0.39, 0.79, 5.8, null], "600 K": [2.2, 2.3, 5.6, null], "900 K": [4.7, 4.7, 6.3, null]}}, "undoped_seebeck_coefficient_microvolt_per_K": {"300 K": -136, "600 K": -93, "900 K": -77}, "undoped_seebeck_coefficient_with_scattering_by_density_of_states_microvolt_per_K": {"300 K": -10, "600 K": 21, "900 K": 36}, "undoped_seebeck_coefficient_by_axis_microvolt_per_K": {"a": {"300 K": -191, "600 K": -116, "900 K": -90}, "c": {"300 K": -8, "600 K": -26, "900 K": -34}}, "undoped_conductivity_over_relaxation_time_1e18_per_ohm_m_s": {"300 K": 0.41, "600 K": 2.8, "900 K": 6.8}, "undoped_conductivity_over_relaxation_time_by_axis_1e18_per_ohm_m_s": {"a": {"300 K": 0.43, "600 K": 3.2, "900 K": 7.8}, "c": {"300 K": 0.37, "600 K": 2.2, "900 K": 4.7}}, "undoped_carriers_of_each_sign_per_cm3": {"300 K": 2.7e+18, "600 K": 1.9e+19, "900 K": 4.7e+19}, "fermi_level_below_the_valence_band_top_eV": {"300 K": [-0.05, -0.01, 0.1, null], "600 K": [-0.04, -0.02, 0.09, null], "900 K": [-0.02, -0.01, 0.07, null]}, "conductivity_mass_in_electron_masses": {"300 K": [0.53, 0.52, 0.47, null], "600 K": [0.48, 0.48, 0.46, null], "900 K": [0.47, 0.47, 0.46, null]}, "seebeck_mass_in_electron_masses": {"300 K": [0.77, 0.75, 0.67, null], "600 K": [0.69, 0.69, 0.66, null], "900 K": [0.66, 0.66, 0.65, null]}, "highest_power_factor_over_relaxation_time_1e10_W_per_m_K2_s": {"300 K": 5.0, "600 K": 13, "900 K": 22}, "doping_at_that_power_factor_per_cm3": {"300 K": 5e+19, "600 K": 2e+20, "900 K": 4e+20}, "seebeck_coefficient_at_that_power_factor_microvolt_per_K": {"300 K": 127, "600 K": 104, "900 K": 99}, "with_a_coefficient_of_at_least_100_microvolt_per_K": {"highest_power_factor_over_relaxation_time_1e10_W_per_m_K2_s": {"900 K": 22}, "doping_at_that_power_factor_per_cm3": {"900 K": 4e+20}, "seebeck_coefficient_at_that_power_factor_microvolt_per_K": {"900 K": 100}}, "gap_of_these_bands_eV": 0.12}, "ground_state": {"method": "r²SCAN+rVV10", "program": "dft", "energy_above_hull_meV_per_atom": 0, "magnetic_order": "none"}, "notes_on_the_results": {"notes": ["The undoped crystal's own electrons and holes change the coefficient by 10 μV/K or more up to 10¹⁹ per cm³ at 300 K, up to 10²⁰ at 600 K and up to 10²⁰ at 900 K, and the second set's often at heavier doping and lower temperature too. Those values, of which some even have their sign reversed, hang on the gap, and on giving electrons and holes the same relaxation time. r²SCAN usually makes a gap too narrow. HSE06 gives these bands a gap of 0.23 eV.", "The bands have a gap of 0.12 eV, against a gap of 0.13 eV without spin–orbit coupling. A narrow gap or an overlap can change much with the method, and these results with it.", "Within 0.3 eV of their top, the valence bands have maxima at Γ (one valley).", "The undoped values hang on the gap, and the coefficient above all on the assumption that electrons and holes have the same relaxation time. At 600 and 900 K the two sets disagree even in its sign, so the bands alone don't settle it.", "A null Seebeck coefficient at one doping is where the Fermi level would lie over 0.5 eV beyond the gap, which wasn't calculated.", "The highest power factor is sought among the dopings of 10¹⁷ to 10²¹ per cm³ that give the coefficient the carriers' own sign, and leave the Fermi level within 0.5 eV of the gap. At 900 K its coefficient is under 100 μV/K in size, so the carriers' own conduction of heat would leave a poor thermoelectric.", "The remaining notes are on the crystal's structure and ground state.", "In r²SCAN+rVV10, a gap as narrow as this crystal's is often half the real one, or less."]}, "run_times": {"this_property": ["r²SCAN single point, 2 runs (4 atoms): 4 s (100 k-points) and 5 s (400 k-points) on 4 vCPUs (AMD EPYC).", "r²SCAN single point with band energies, 3 runs (4 atoms, 256 k-points): from 5 s (bands at 8 k-points) to 8 s (bands at 154 k-points) on 4 vCPUs (AMD EPYC), summing to 19 s.", "r²SCAN+SOC single point with band energies, 2 runs (4 atoms, 242 k-points): 14 s (bands at 50 k-points) and 16 s (bands at 61 k-points) on 4 vCPUs (AMD EPYC).", "r²SCAN+SOC single point with band energies, 2 runs (4 atoms, 242 k-points): 8 s (bands at 154 k-points) and 11 s (bands at 199 k-points) on 16 vCPUs (AMD EPYC).", "BoltzTraP2, band interpolation and Boltzmann transport (4 atoms, 4 bands, 432 irreducible k-points): 14 s on 4 vCPUs (AMD EPYC).", "BoltzTraP2, band interpolation and search for valleys (4 atoms, 4 bands, 432 irreducible k-points): 13 s on 4 vCPUs (AMD EPYC).", "Together these used 11 vCPU-minutes."]}}